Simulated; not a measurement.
{"formula": "BaAgSb2", "space_group": "P4/nmm", "property": "orbital make-up of the electronic states", "method": {"name": "r²SCAN+rVV10, with Löwdin's projections of the states", "program": "our DFT code", "known_error": "In our tests on 61 crystals, our DFT code and VASP agreed within 0.05 eV on a centre and 1 point on a share nine times in ten, but another choice of orbitals often changes a share by 10 to 60% of itself, and typically moves a centre by 0.1 eV, or by 0.3 for an early metal's d and 0.7 for a metal's p."}, "notes": ["Our DFT code projects the states on free atoms' orbitals, made orthogonal by Löwdin's method, and our own script averages over energy, so counts and shares are approximate.", "A shell's centre is the mean energy of the middle 80% of its filled states, over all its element's atoms, and its marks are the means around their 10% and 90% points. Its count includes its share of the bonds, so a formally empty shell has one too.", "Energies are from the Fermi level, and states are counted down to −12 eV, or −17 for Ba 5p, Sb 5s and Sb 5p. A shell may have gaps between its marks, so its centre is a mean and needn't be a level. Weight in a distant band can pull a mark far out, and the centre too.", "Densities of states are of both spins, and are converged to about 5%, except beside narrow peaks and in dips. Those at the Fermi level are averaged over about 0.1 eV, so beside a steep edge they take in its tail.", "The rest of the states lies in shells that aren't named, such as most elements' outer s, or in no orbital, as between the atoms. Most metals' empty p shells aren't projected on, so their neighbours' counts and shares take in part of that weight.", "The empty d shell of Ba is projected on for the shares, and not for the counts.", "The d shell of Ba is wide enough to take in part of the neighbours' states, so its weight at the Fermi level can be too high.", "These states are calculated without spin–orbit coupling, which would split Ba 5p and Sb 5p."], "values": {"filled_shells": {"Ba 5p": {"electrons_per_atom": 6.0, "centre_eV": -13.31, "lower_mark_eV": -13.5, "upper_mark_eV": -12.8}, "Ag 4d": {"electrons_per_atom": 9.8, "centre_eV": -4.58, "lower_mark_eV": -5.2, "upper_mark_eV": -3.4}, "Sb 5s": {"electrons_per_atom": 1.8, "centre_eV": -8.82, "lower_mark_eV": -10.2, "upper_mark_eV": -4.8}, "Sb 5p": {"electrons_per_atom": 4.0, "centre_eV": -1.96, "lower_mark_eV": -5.3, "upper_mark_eV": -0.3}}, "states_at_the_fermi_level_per_eV_per_atom": 0.77, "mean_states_per_eV_per_atom_in_ranges_from_the_fermi_level": {"−1.5 to 0 eV": 0.72, "−0.3 to 0 eV": 0.76, "0 to 0.3 eV": 0.54, "0 to 1.5 eV": 0.24}, "shares_at_the_fermi_level_percent": {"Sb 5p": 69, "Ba 5d": 17, "Ag 4d": 9, "Sb 5s": 1, "the rest": 4}, "states_at_the_fermi_level_per_eV_per_atom_of_its_element": {"Ba 5d": 0.51, "Ag 4d": 0.26, "Sb 5s": 0.019, "Sb 5p": 1.06}}, "structure": {"origin_choice": 2, "cell": {"a": 4.455, "c": 12.29}, "sites": [["Ba", "2c", 0.25, 0.25, 0.2618], ["Ag", "2a", 0.75, 0.25, 0], ["Sb", "2b", 0.75, 0.25, 0.5], ["Sb", "2c", 0.25, 0.25, 0.8616]], "relaxed_in": "r²SCAN+rVV10", "starting_structure": "a calculated one from the Alexandria database"}, "ground_state": {"method": "r²SCAN+rVV10", "program": "our DFT code", "energy_above_hull_meV_per_atom": 87, "magnetic_order": "none"}, "notes_on_the_results": {"notes": ["Within 1.5 eV of the Fermi level the density of states, per eV and atom and averaged over about 0.1 eV, is highest (0.89) at −0.85 eV. It stays above half of that from −2.08 to +0.23 eV, which reaches beyond those 1.5 eV. Within 1.5 eV of the Fermi level it is lowest (0.099) at +1.25 eV."]}, "run_times": {"this_property": ["Our DFT code, r²SCAN+rVV10 single point with density of states, 2 runs (8 atoms, 192 k-points, 1,350-point k-mesh for the density of states): 13 to 25 s each on 16 vCPUs.", "Of these, the runs added for the analysis of the shells (methods run: r²SCAN+rVV10) used 6.7 vCPU-minutes.", "Of these, the runs added for the analysis of the Fermi level (methods run: r²SCAN+rVV10) used 3.5 vCPU-minutes.", "A calculation may also rest on runs that weren't added for it."]}}